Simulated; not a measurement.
{"formula": "V3O5F", "space_group": "Pmn2_1", "property": "surface energy and work function", "of": {"face": "(0 0 1)", "terminations": ["O, with V at 1.07 Å beneath it as cut", "F, with V at 0.98 Å beneath it as cut"]}, "method": {"name": "r²SCAN on a slab", "program": "dft", "known_error": "In our r²SCAN tests on four faces of Fe and Ni, work functions were 0.25 to 1.0 eV too low, and Fe's mean surface energy matched measurement; other magnets' are untested."}, "notes": ["The slab was started in the crystal's magnetic order, and no other was tried at the face.", "The surface stress is rough: in our test on one face of a metal, it went from 0.8 to 1.9 N/m with the mesh and the thickness.", "The moments are sizes, for each element's outermost atoms, however deep those lie. Each is within a sphere whose radius is about 0.4 of its atom's shortest bond, so a change in that bond at the face changes the value by that alone.", "The cut breaks 7.5 V–F (2.22 Å) and 7.5 V–O (1.87 Å) bonds per nm², for the two new faces together.", "The slab's two sides differ, so its energy and stress are their means, and any pair of numbers is in the order of the terminations.", "The slab's atoms weren't shaken in DFT, so any distortion that orders the orbitals at the face may have been missed. In our tests with a U on six faces whose ions have a choice of orbitals, shaking lowered two surface energies, by 12 and 23%.", "The slab is bare and stoichiometric. A learned potential (PET-OMat) chose its cut and starting positions, from which r²SCAN relaxed it, with its middle held. A reconstruction may have been missed, and no other thickness was tried.", "The remaining notes are on the crystal's structure and ground state.", "Without a U, r²SCAN can turn an insulating oxide or halide with moments into a metal.", "r²SCAN can give a metal moments that are too large, or that the real one lacks, and can choose the wrong order."], "caution": "Some of these results are doubtful; see the notes after them.", "values": {"mean_surface_energy_J_per_m2": 0.86, "work_function_eV": [5.86, 5.06], "mean_tensile_surface_stress_averaged_over_directions_N_per_m": 0.0, "outer_atoms_move_out_from_slab_middle_A": [{"O": -0.07}, {"F": 0.16}], "moment_within_spheres_of_topmost_atoms_μB": [{"V": 0.61}, {"V": 1.06}], "their_moment_within_spheres_in_the_crystal_μB": [{"V": 0.94}, {"V": 1.1}]}, "structure": {"cell": {"a": 2.937, "b": 4.548, "c": 13.672}, "sites": [["V", "2a", 0, 0.2068, 0], ["V", "2a", 0, 0.2093, 0.3147], ["V", "2a", 0, 0.2891, 0.657], ["O", "2a", 0, 0.5198, 0.2232], ["O", "2a", 0, 0.5714, 0.5512], ["O", "2a", 0, 0.9276, 0.0896], ["O", "2a", 0, 0.953, 0.4214], ["O", "2a", 0, 0.9744, 0.7556], ["F", "2a", 0, 0.5568, 0.8866]], "relaxed_in": "r²SCAN", "starting_structure": "a calculated one from the Materials Project", "slab": {"atoms": 18, "thickness_A": 13.7, "surface_cell": {"a": 2.94, "b": 4.55, "gamma": 90.0}}}, "ground_state": {"method": "r²SCAN", "program": "dft", "energy_above_hull_meV_per_atom": 6, "magnetic_order": "ferromagnetic"}, "notes_on_the_results": {"notes": ["In r²SCAN+U (U = 1 eV on V) the crystal has a gap of 0.36 eV. Here it's relaxed and cut without the U, which our slabs keep only for closed shells, or for magnets with a clear gap. The slab's d or f electrons may still have settled in other orbitals than the crystal's, which isn't checked directly.", "The remaining notes are on the crystal's structure and ground state.", "The crystal lies 6 meV per atom above another structure of this formula, one from the Materials Project in space group Pmn2_1 too but with its atoms arranged differently."]}, "run_times": {"this_property": ["The learned potential PET-OMat, first guess at the structure, which DFT may not use (18 atoms): 10 s on 4 vCPUs (AMD EPYC).", "The learned potential PET-OMat, screening and relaxations of candidate slabs, 4 runs: from 75 s (at most 96 atoms, 1 face) to 3.8 min (at most 96 atoms, 12 faces) on 16 vCPUs (AMD EPYC), summing to 8.8 min.", "r²SCAN relaxation in a fixed cell, 3 runs (spin-polarised, cell with vacuum): from 71 s (18 atoms, 104 k-points, 9 steps) to 9.8 min (54 atoms, 39 k-points, 11 steps) on 16 vCPUs (AMD EPYC), summing to 20 min.", "r²SCAN single point, 6 runs (spin-polarised): from 71 s (18 atoms, 228 k-points, cell with vacuum) to 8.9 min (72 atoms, 57 k-points, cell with vacuum) on 16 vCPUs (AMD EPYC), summing to 21 min.", "Together these used 13 vCPU-hours.", "These runs were for 3 cuts of its faces together."]}}